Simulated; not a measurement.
{"material": "amorphous SiO₂/largely crystalline HfO₂ with an oxide layer of 75% Pm and 25% Lu", "family": "dipole layers between amorphous silica and largely crystalline hafnia", "design": {"dopant": "Pm", "codopant": "Lu", "share": 25}, "added_cations_1e14_per_cm2": {"Lu": 1.81, "Pm": 5.44}, "method": "Learned potentials made this structure. NEP89 quenched the two films, and PET-MAD relaxed them, and then, with every mass set to 25 u, melted the middle of the stack at 5000 K, held it at 3200 K for 4.5 ps, cooled it to 1400 K in 9 ps and then to 100 K, and relaxed it. r²SCAN in our DFT code at 500 eV (PAW, Γ point, dipole correction) then relaxed it for up to 12 steps, towards 0.12 eV/Å. Atoms tagged 0 stayed where the potentials put them, and those tagged 2 moved as one body. The undoped stacks' and crystalline oxides' values were calculated beforehand in our DFT code, with the same PAW files. A threshold shift is the vacuum step of a blank, which is the same stack with a layer of HfO₂, less this stack's. The learned potential is poor for open 4f shells, so it melted La in place of Pm, and only the DFT relaxation tells the two apart. There Pm is trivalent, with its 4f electrons held in the core, so their levels are left out of the gap.", "check_against_measurements": "This method missed its check: for six elements, differences between mean shifts were 0.32 V off, where 0.25 was allowed and predicting no change gives 0.44. That supports a large change's direction, and not its size. The other quantities are unchecked. No measured shift was compared for Lu. No measured shift was compared for Pm.", "limits": "There is no silicon channel, gate metal or fixed charge, and the layer was put at the interface by hand. The potentials have no explicit long-range electrostatics. PET-MAD's energies favour large dipoles more than r²SCAN's do, so it probably exaggerates differences between layers. The slab's free faces can set its gap. The melt's height is fixed by an assumed volume for each oxide, which the added thickness mostly repeats.", "note": "This is one small glass. Its step scatters from glass to glass by 0.6 to 1.2 V, depending on the layer, so only the mean of many is a prediction. A state's shares are as our DFT code divides it among the atoms, and another division would give other shares.", "caution": "Some of these results are doubtful; see the notes after them.", "zero_of_the_shifts": "The blank only adds HfO₂ to HfO₂, which should shift nothing, yet its vacuum step lies 0.26 ± 0.05 V from that of the stack with no layer, for an unknown cause. So the zero of these shifts is unsure by about that much, and those from the blank were mostly more negative than the measured ones.", "threshold_shift_of_all_cells_V": {"mean": -0.465, "standard_error": 0.071, "cells": 128, "mean_from_the_stack_with_no_layer": -0.201}, "r2SCAN": {"vacuum_step_hafnia_less_silica_eV": -1.252, "slab_gap_eV": 4.375, "highest_filled_state_shares": {"O": 0.95, "Si": 0.04, "Hf": 0.0, "Pm": 0.02, "Lu": 0.0}, "lowest_empty_state_shares": {"O": 0.4, "Si": 0.0, "Hf": 0.6, "Pm": 0.0, "Lu": 0.0}, "threshold_shift_V": -0.143, "largest_force_left_eV_per_angstrom": 0.072, "dopants": {"Lu": {"effective_coordination_number": 6.2, "oxygen_bond_angstrom": 2.244, "share_of_its_oxygens_on_Si": 0.17, "share_of_its_oxygens_on_Hf": 0.75}, "Pm": {"effective_coordination_number": 5.31, "oxygen_bond_angstrom": 2.351, "share_of_its_oxygens_on_Si": 0.57, "share_of_its_oxygens_on_Hf": 0.54}}, "Si_O_Si_bridges": 40, "oxygens_on_one_Si": 16, "O_O_bonds": 0}, "structure_from_the_learned_potentials": {"cell_angstrom": [10.5, 10.5, 29.0], "elements": "O O Si O Si O O O O O Si Si O O O O O O O Si O O Si O O O O O Si O O O O Si O Si O Si O O Si O O O Si O O O Si O Si Si Si Si Si O O O O O O O O O Si Si Si Si O Si O Si O O O Hf O O O O O O O Hf Hf O O O O O Hf Hf O O O O O O Hf Hf O O Hf O Hf O O Hf Hf O Hf Hf O O Hf O Hf O O Hf O O O O O O Hf O Hf O O Hf O O O Hf O Hf Hf O O Hf Hf O Pm O Pm O O Pm O O O Pm O Lu Lu O Pm O Pm O O O", "tags": "11101100100001111100010011001010101110101001101101000000001100000111111121221212111222211121221111211111122112211222122221212222112211121122211211111111111111111111", "positions_angstrom": [[5.207, 2.004, 13.815], [10.414, 4.642, 9.578], [1.302, 0.774, 9.18], [2.556, 7.418, 8.552], [5.59, 1.189, 12.408], [6.848, 0.185, 12.565], [2.048, 0.667, 7.725], [3.734, 3.728, 5.792], [1.301, 9.669, 9.627], [0.396, 8.59, 7.508], [4.088, 7.032, 8.202], [5.14, 9.681, 6.673], [4.251, 5.845, 7.115], [2.135, 7.924, 18.061], [6.585, 3.675, 15.932], [0.38, 8.146, 19.955], [0.264, 7.258, 9.81], [3.177, 6.243, 11.713], [7.866, 5.01, 7.403], [4.957, 4.532, 6.476], [5.914, 10.472, 7.875], [8.393, 10.384, 8.516], [1.022, 4.642, 8.366], [4.654, 8.32, 7.412], [8.413, 1.175, 10.637], [6.794, 9.448, 10.289], [7.579, 8.41, 7.704], [7.849, 2.363, 8.142], [7.856, 10.289, 11.301], [9.134, 9.117, 5.631], [8.868, 9.251, 11.927], [1.551, 3.405, 7.454], [7.012, 4.179, 9.793], [1.189, 8.236, 8.856], [2.293, 5.352, 18.131], [10.297, 5.959, 10.648], [4.535, 4.261, 10.921], [7.139, 3.821, 8.222], [2.354, 2.013, 13.628], [9.204, 5.132, 5.26], [3.669, 1.185, 13.82], [6.347, 9.361, 5.598], [3.873, 10.435, 6.0], [2.396, 4.93, 9.392], [3.606, 5.506, 10.38], [7.524, 7.031, 5.517], [9.402, 3.462, 12.473], [1.836, 1.711, 10.36], [2.306, 0.413, 6.142], [5.93, 2.204, 11.224], [7.704, 5.474, 5.854], [7.001, 9.549, 8.698], [0.225, 5.644, 5.648], [2.143, 3.384, 5.912], [7.676, 8.526, 6.078], [5.615, 3.677, 7.693], [6.231, 4.824, 5.448], [2.024, 1.841, 5.408], [4.688, 6.473, 9.576], [10.344, 1.49, 8.821], [0.423, 7.21, 5.192], [0.58, 5.734, 7.241], [1.295, 9.807, 5.476], [1.266, 4.502, 5.083], [0.193, 8.676, 5.916], [6.083, 3.81, 11.05], [8.502, 4.777, 12.451], [8.773, 1.329, 9.027], [8.747, 5.922, 11.234], [6.022, 7.803, 15.914], [4.163, 0.39, 12.432], [5.315, 4.078, 16.816], [9.103, 6.789, 22.082], [3.87, 2.904, 20.039], [7.354, 9.542, 23.856], [5.606, 8.253, 23.476], [5.911, 7.717, 18.942], [2.108, 4.269, 21.893], [8.836, 7.837, 18.526], [3.858, 1.859, 23.915], [0.369, 5.644, 16.263], [5.545, 5.151, 18.079], [3.889, 5.491, 20.19], [9.11, 3.01, 23.481], [0.355, 0.425, 22.382], [5.612, 4.261, 21.896], [0.359, 1.859, 23.909], [5.726, 7.495, 14.329], [2.132, 0.198, 18.24], [2.322, 2.781, 17.884], [9.104, 8.254, 23.475], [9.265, 9.461, 19.767], [3.851, 9.543, 23.85], [7.355, 7.101, 23.903], [3.842, 0.243, 20.29], [6.941, 9.192, 15.894], [4.559, 7.719, 16.672], [9.13, 2.563, 17.947], [7.355, 5.67, 22.376], [9.11, 3.711, 19.668], [7.362, 10.21, 20.176], [3.849, 0.359, 15.201], [5.512, 9.497, 19.768], [0.483, 2.793, 19.632], [1.985, 9.312, 19.784], [3.853, 7.103, 23.902], [3.856, 4.298, 23.848], [2.106, 4.058, 19.749], [0.411, 1.572, 17.785], [0.351, 9.544, 23.847], [3.854, 5.672, 22.376], [7.42, 6.485, 18.425], [9.663, 8.296, 14.871], [7.36, 1.857, 23.917], [3.856, 0.425, 22.388], [0.357, 4.3, 23.844], [3.891, 6.846, 18.572], [5.609, 9.512, 21.898], [2.106, 6.792, 22.078], [5.61, 3.007, 23.483], [2.108, 1.539, 22.094], [9.432, 10.418, 18.002], [5.605, 6.786, 22.086], [3.75, 8.254, 19.969], [2.103, 9.515, 21.892], [9.108, 4.264, 21.893], [2.108, 3.011, 23.478], [5.609, 1.536, 22.101], [3.73, 1.441, 18.635], [0.503, 2.85, 16.163], [9.106, 1.54, 22.097], [7.357, 0.422, 22.389], [5.12, 2.705, 17.709], [7.222, 5.466, 20.214], [6.853, 4.498, 12.328], [2.104, 8.255, 23.472], [0.604, 5.674, 12.012], [5.67, 3.956, 19.88], [0.355, 5.674, 22.371], [7.36, 4.298, 23.851], [9.1, 9.515, 21.896], [9.21, 9.927, 16.049], [1.896, 4.273, 16.269], [0.356, 7.104, 23.898], [6.164, 1.056, 16.029], [8.335, 1.066, 15.461], [1.19, 3.185, 12.005], [1.885, 4.731, 14.29], [5.154, 0.074, 18.066], [2.416, 9.188, 16.029], [7.052, 6.648, 16.438], [8.966, 5.122, 18.189], [2.271, 7.514, 14.487], [8.917, 3.864, 15.982], [0.359, 0.167, 20.264], [0.493, 6.419, 14.183], [0.298, 6.592, 18.434], [7.276, 2.879, 19.908], [7.918, 7.88, 13.436], [4.016, 4.528, 15.973], [3.883, 6.037, 13.83], [0.406, 5.31, 20.161], [8.774, 5.628, 13.842], [0.549, 0.13, 16.089]]}, "structure_after_r2SCAN": {"cell_angstrom": [10.5, 10.5, 29.0], "elements": "O O Si O Si O O O O O Si Si O O O O O O O Si O O Si O O O O O Si O O O O Si O Si O Si O O Si O O O Si O O O Si O Si Si Si Si Si O O O O O O O O O Si Si Si Si O Si O Si O O O Hf O O O O O O O Hf Hf O O O O O Hf Hf O O O O O O Hf Hf O O Hf O Hf O O Hf Hf O Hf Hf O O Hf O Hf O O Hf O O O O O O Hf O Hf O O Hf O O O Hf O Hf Hf O O Hf Hf O Pm O Pm O O Pm O O O Pm O Lu Lu O Pm O Pm O O O", "tags": "11101100100001111100010011001010101110101001101101000000001100000111111121221212111222211121221111211111122112211222122221212222112211121122211211111111111111111111", "positions_angstrom": [[5.146, 1.89, 13.713], [10.359, 4.624, 9.516], [1.311, 0.779, 9.193], [2.556, 7.418, 8.552], [5.484, 1.061, 12.302], [6.747, 0.089, 12.515], [2.048, 0.667, 7.725], [3.734, 3.728, 5.792], [1.316, 9.667, 9.632], [0.396, 8.59, 7.508], [4.088, 7.032, 8.202], [5.14, 9.681, 6.673], [4.251, 5.845, 7.115], [1.944, 7.695, 17.628], [6.485, 3.462, 15.638], [0.173, 7.89, 19.536], [0.198, 7.258, 9.747], [3.186, 6.046, 11.724], [7.866, 5.01, 7.403], [4.957, 4.532, 6.476], [5.914, 10.472, 7.875], [8.386, 10.382, 8.508], [1.022, 4.642, 8.366], [4.654, 8.32, 7.412], [8.357, 1.124, 10.638], [6.757, 9.39, 10.269], [7.579, 8.41, 7.704], [7.849, 2.363, 8.142], [7.811, 10.233, 11.298], [9.134, 9.117, 5.631], [8.802, 9.163, 11.894], [1.551, 3.405, 7.454], [7.014, 4.134, 9.79], [1.189, 8.236, 8.856], [2.106, 5.094, 17.711], [10.215, 5.946, 10.545], [4.511, 4.128, 10.746], [7.139, 3.821, 8.222], [2.343, 2.106, 13.571], [9.204, 5.132, 5.26], [3.578, 1.155, 13.726], [6.347, 9.361, 5.598], [3.873, 10.435, 6.0], [2.357, 4.924, 9.385], [3.614, 5.428, 10.344], [7.524, 7.031, 5.517], [9.454, 3.356, 12.207], [1.847, 1.75, 10.343], [2.306, 0.413, 6.142], [5.824, 2.046, 11.088], [7.704, 5.474, 5.854], [7.001, 9.549, 8.698], [0.225, 5.644, 5.648], [2.143, 3.384, 5.912], [7.676, 8.526, 6.078], [5.615, 3.677, 7.693], [6.231, 4.824, 5.448], [2.024, 1.841, 5.408], [4.667, 6.453, 9.58], [10.337, 1.464, 8.839], [0.423, 7.21, 5.192], [0.58, 5.734, 7.241], [1.295, 9.807, 5.476], [1.266, 4.502, 5.083], [0.193, 8.676, 5.916], [6.026, 3.647, 10.96], [8.456, 4.585, 12.282], [8.763, 1.32, 9.04], [8.652, 5.872, 11.156], [5.889, 7.7, 15.523], [4.03, 0.313, 12.35], [5.154, 3.861, 16.416], [8.874, 6.486, 21.656], [3.651, 2.633, 19.626], [7.125, 9.238, 23.43], [5.377, 7.95, 23.05], [5.681, 7.47, 18.509], [1.879, 3.966, 21.467], [8.611, 7.561, 18.176], [3.628, 1.556, 23.489], [0.151, 5.342, 15.944], [5.334, 4.93, 17.68], [3.668, 5.23, 19.768], [8.881, 2.707, 23.055], [0.126, 0.122, 21.956], [5.382, 3.958, 21.47], [0.13, 1.556, 23.484], [5.664, 7.418, 13.913], [1.913, -0.043, 17.84], [2.119, 2.521, 17.463], [8.875, 7.95, 23.049], [9.046, 9.209, 19.331], [3.622, 9.24, 23.424], [7.126, 6.798, 23.477], [3.614, -0.03, 19.863], [6.744, 9.106, 15.622], [4.367, 7.518, 16.172], [8.912, 2.292, 17.565], [7.126, 5.367, 21.95], [8.884, 3.454, 19.248], [7.146, 9.943, 19.762], [3.72, 0.318, 15.107], [5.297, 9.238, 19.348], [0.276, 2.538, 19.202], [1.768, 9.049, 19.368], [3.624, 6.8, 23.476], [3.626, 3.995, 23.422], [1.894, 3.791, 19.322], [0.19, 1.329, 17.355], [0.122, 9.241, 23.421], [3.625, 5.369, 21.95], [7.199, 6.232, 18.007], [9.352, 8.033, 14.514], [7.13, 1.554, 23.491], [3.627, 0.122, 21.962], [0.128, 3.997, 23.418], [3.688, 6.592, 18.156], [5.38, 9.208, 21.472], [1.877, 6.488, 21.652], [5.381, 2.704, 23.057], [1.879, 1.236, 21.668], [9.268, 10.135, 17.547], [5.376, 6.482, 21.66], [3.534, 7.984, 19.557], [1.874, 9.212, 21.466], [8.879, 3.961, 21.467], [1.879, 2.708, 23.052], [5.38, 1.233, 21.675], [3.524, 1.189, 18.209], [0.291, 2.604, 15.746], [8.877, 1.237, 21.671], [7.128, 0.119, 21.963], [4.901, 2.484, 17.29], [7.002, 5.189, 19.798], [6.826, 4.263, 12.251], [1.875, 7.952, 23.046], [0.534, 5.676, 11.887], [5.452, 3.691, 19.457], [0.126, 5.371, 21.945], [7.131, 3.994, 23.425], [8.87, 9.212, 21.47], [9.031, 9.757, 15.568], [1.714, 3.997, 15.864], [0.127, 6.801, 23.472], [6.07, 0.905, 15.8], [8.212, 0.972, 15.129], [1.232, 3.282, 11.934], [1.764, 4.678, 13.985], [4.983, -0.146, 17.681], [2.311, 9.123, 15.792], [6.85, 6.5, 16.049], [8.723, 4.852, 17.751], [2.019, 7.503, 14.32], [8.764, 3.646, 15.66], [0.135, -0.098, 19.842], [0.293, 6.341, 14.003], [0.078, 6.334, 18.021], [7.048, 2.608, 19.475], [7.774, 7.527, 13.014], [3.872, 4.344, 15.569], [3.671, 6.118, 13.851], [0.178, 5.035, 19.736], [8.668, 5.389, 13.693], [0.4, -0.128, 15.635]]}, "notes_on_the_results": {"known_limit": "Where our DFT code holds a lanthanide's 4f shell in the core, it uses pslibrary's PAW files with an added f projector. That projector was set by agreement with VASP, so a repeat in VASP isn't wholly independent. "}, "run_times": ["melt and quench of 2 cells with the learned potential PET-MAD, 64 runs (164 atoms): 3,929 to 6,379 s each on 4 vCPUs (AMD EPYC).", "r²SCAN relaxation in our DFT code, 128 runs (164 atoms): 197 to 1,053 s each on 16 vCPUs (AMD EPYC, Intel Xeon).", "HSE06 single point in our DFT code, 4 runs (164 atoms): 778 to 956 s each on 16 vCPUs (AMD EPYC, Intel Xeon)."]}